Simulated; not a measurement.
{"formula": "MnTiTaO6", "space_group": "P4_2nm", "property": "refractive index and optical absorption", "method": {"name": "r²SCAN+U by independent particles, moved to HSE06's gap, without excitons, local fields, phonons or spin–orbit coupling", "program": "dft", "known_error": "We have no test on magnets, and in our tests on 54 other crystals with direct gaps over 1.2 eV, it missed the refractive index measured below the gap by 3% on average."}, "notes": ["The onsets share the error of HSE06's gap. In our tests on 44 magnetic insulators of 3d metals, HSE06 missed the measured gap, mostly an edge of absorption, by 0.7 eV on average, and was usually too wide.", "The remaining notes are on the crystal's structure and ground state.", "In our tests on oxides, the gap in r²SCAN with a U missed measured ones by 0.5 eV on average, and was about as often too wide as too narrow.", "r²SCAN+U can choose the wrong magnetic order, or give one to a crystal that really has none."], "caution": "Some of these results are doubtful; see the notes after them.", "values": {"refractive_index_at_long_wavelengths": 2.3, "electronic_permittivity": 5.29, "refractive_index_at_589_nm": 2.4, "refractive_index_at_589_nm_by_polarisation": {"across c": 2.32, "along c": 2.56}, "birefringence_at_long_wavelengths": 0.221, "birefringence_at_589_nm": 0.237, "abbe_number": null, "onset_of_direct_absorption_at_1_per_μm_eV": 2.74, "onset_above_band_gap_eV": 0.09, "onset_of_direct_absorption_at_10_per_μm_eV": 3.92, "direct_absorption_at_589_nm_per_μm": 0, "efficiency_of_an_ideal_solar_cell_0.5_μm_thick_by_direct_absorption_percent": 5.0}, "structure": {"cell": {"a": 4.7, "c": 8.914}, "sites": [["Mn", "2a", 0, 0, 0], ["Ti", "2a", 0, 0, 0.3334], ["Ta", "2a", 0, 0, 0.6651], ["O", "4c", 0.1872, 0.1872, 0.4961], ["O", "4c", 0.1947, 0.1947, 0.1652], ["O", "4c", 0.1962, 0.1962, 0.8322]], "relaxed_in": "r²SCAN+U (U = 1.7 eV on Mn and 1.4 eV on Ti)", "starting_structure": "a calculated one from the Alexandria database"}, "ground_state": {"method": "r²SCAN+U", "program": "dft", "energy_above_hull_meV_per_atom": 15, "magnetic_order": "antiferromagnetic"}, "notes_on_the_results": {"notes": ["Every transition is moved up by 1.44 eV, which makes the least direct gap 2.66 eV, as in HSE06. That is also its band gap, to within 0.02 eV.", "The transition across r²SCAN+U's least direct gap is forbidden or nearly so: its Kane energy 2|p|²/m is under 0.01 eV. The first transition at that point whose mean Kane energy is 1 eV or more lies 2.56 eV higher.", "The polarisations' onsets lie close together: their spread, from where one reaches 1 per μm to where all do, is 0.01 eV.", "Up to 10 eV, the mean ε₂, smoothed, has 5 peaks, of which the lowest in energy and the most prominent are 0.55 at 2.8 eV, 4.1 at 4.2 eV, 7.2 at 5.7 eV and 6.1 at 7.4 eV.", "The mean index rises by 0.1031 from 656 to 486 nm, for an Abbe number of 13.6, which doesn't count, since the crystal absorbs at or near those wavelengths.", "Sunlight (AM1.5G) offers 4.5 mA/cm² above the band gap of 2.65 eV, of which a film 500 nm thick on a mirror, with no reflection at its front, absorbs 2.3. With only the radiative loss of a perfect absorber with that gap, a film's efficiency would be 5.0%. That is as uncertain as the absorption near the edge.", "The shift exceeds the gap that it corrects, so the strength of the absorption near the edge is uncertain. Where that absorption is strong, the index is uncertain too, even at long wavelengths. In a magnet one shift for all transitions is crude, and those within an ion's own shell, which colour many such crystals, are missing.", "The order of its spins splits polarisations that the given structure makes alike, so the spread of the onsets is unsure, and the birefringence may owe something to that order."]}, "run_times": {"this_property": ["HSE06 single point with band energies (36 atoms, 45 k-points, bands at 10 k-points, spin-polarised): 3.0 min on 32 vCPUs (AMD EPYC).", "r²SCAN+U single point with independent-particle optics, 2 runs (36 atoms, 96 k-points, spin-polarised): 84 s (1 k-point for the optics, 104 empty bands) and 49 min (152 empty bands) on 16 vCPUs (AMD EPYC).", "Together these used 15 vCPU-hours."]}}